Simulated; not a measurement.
{"formula": "Cu2Au8In", "space_group": "C2/m", "property": "relaxed structure and formation energy", "method": {"name": "r²SCAN", "program": "dft", "known_error": "On alloys and other crystals with few anions or none in our tests, it missed measured formation enthalpies by 0.05 eV per atom and volumes by 1.5% on average. Its competing phases and elements may have used any of our builds. Put on one zero, their energies agreed within 0.13 meV per atom in nine of ten, but about one magnetic run in fifty ended in another state."}, "notes": ["A learned potential took the relaxation's first steps, and DFT finished it. No distortion of lower symmetry was looked for, except any that an order of spins or orbitals brings, so the crystal may be unstable against one.", "The values with spin–orbit coupling rest on a further run, with no atom moved. All the others leave it out.", "The hull is built from a list of measured and predicted phases of these elements, in the same method. Most of those were relaxed by a learned potential and then loosely by DFT, which in a few left the potential's cell as it was.", "In our tests the cohesive energies of 22 transition metals missed by 0.4 eV per atom on average, and a compound carries its elements' errors in proportion.", "The states at the Fermi level are averaged over about 0.1 eV.", "A label such as Au1 counts that element's sites, in the structure's order.", "The formation energy is relative to fcc Cu, fcc Au and tetragonal In.", "Our list of phases has no other structure of this formula, so none was compared."], "values": {"formation_energy_eV_per_atom": -0.064, "energy_above_hull_meV_per_atom": 13, "cohesive_energy_eV_per_atom": 3.48, "band_gap_eV": 0.0, "states_at_fermi_level_per_eV_per_atom": 0.28, "unenhanced_sommerfeld_coefficient_mJ_per_K2_per_mol_of_atoms": 0.65, "density_g_per_cm3": 16.3, "volume_Å3_per_atom": 16.84, "magnetic_order": "none", "formation_energy_with_spin_orbit_eV_per_atom": -0.068, "band_gap_with_spin_orbit_eV": 0.0, "states_at_fermi_level_with_spin_orbit_per_eV_per_atom": 0.29, "dimensions_of_bonding": 3, "is_polar": false, "nearest_neighbours_Å": {"Cu–Au": 2.68, "Au–In": 2.81}, "neighbours": {"Cu": "10 Au at 2.68 to 2.95 Å and 2 Cu at 3.06 Å [cuboctahedron]", "Au1": "3 Cu (2 at 2.69 and 1 at 2.78 Å), 8 Au at 2.84 to 3.20 Å and 1 In at 2.94 Å", "Au2": "3 Cu (1 at 2.73 and 2 at 2.95 Å), 8 Au at 2.81 to 2.95 Å and 1 In at 2.81 Å [cuboctahedron]", "Au3": "3 Cu (1 at 2.68 and 2 at 2.72 Å), 7 Au at 2.84 to 3.09 Å and 2 In at 3.00 Å", "Au4": "1 Cu at 2.75 Å, 9 Au at 2.82 to 3.09 Å and 2 In at 2.97 Å [cuboctahedron]", "In": "12 Au at 2.81 to 3.00 Å [cuboctahedron]"}, "shortest_distances_of_other_pairs_Å": {"Cu–In": 3.92}, "lowest_mixture_of_other_formulas": [{"formula": "CuAu2", "space_group": "I4/mmm", "share_of_atoms": 0.545, "formation_energy_eV_per_atom": -0.046, "structure_is_from": "Alexandria"}, {"formula": "Au10In3", "space_group": "P6_3/m", "share_of_atoms": 0.236, "formation_energy_eV_per_atom": -0.131, "structure_is_from": "the Materials Project"}, {"formula": "Au5In", "space_group": "R32", "share_of_atoms": 0.218, "formation_energy_eV_per_atom": -0.095, "structure_is_from": "Alexandria"}], "energy_above_that_mixture_meV_per_atom": 13}, "structure": {"cell": {"a": 14.368, "b": 4.139, "c": 6.573, "beta": 108.61}, "sites": [["Cu", "4i", 0.2771, 0, 0.3564], ["Au", "4i", 0.1051, 0, 0.4647], ["Au", "4i", 0.1816, 0, 0.9239], ["Au", "4i", 0.35, 0, 0.7858], ["Au", "4i", 0.4534, 0, 0.2759], ["In", "2a", 0, 0, 0]], "relaxed_in": "r²SCAN", "before_relaxation": {"source": "a calculated one from the Alexandria database", "space_group": "C2/m", "cell": {"a": 14.416, "b": 4.224, "c": 6.667, "beta": 108.85}, "sites": [["Cu", "4i", 0.2763, 0, 0.3587], ["Au", "4i", 0.1043, 0, 0.465], ["Au", "4i", 0.1821, 0, 0.9245], ["Au", "4i", 0.3507, 0, 0.7863], ["Au", "4i", 0.4524, 0, 0.2758], ["In", "2a", 0, 0, 0]]}}, "notes_on_the_results": {"notes": ["The relaxed crystal is itself among the listed phases, one from Alexandria.", "No lower state came from starting with parallel or opposed spins."]}, "run_times": {"relaxation_and_ground_state": ["The learned potential PET-MAD, first guess at the structure, which DFT may not use (11 atoms): 14 s on 4 vCPUs (AMD EPYC).", "r²SCAN single point, 4 runs (11 atoms): from 13 s (60 k-points, spin-polarised) to 16 s (200 k-points, light settings) on 4 vCPUs (AMD EPYC), summing to 57 s.", "r²SCAN single point, 9 runs: from 8 s (11 atoms, 200 k-points, spin-polarised, light settings) to 30 s (22 atoms, 96 k-points, spin-polarised, light settings) on 16 vCPUs (AMD EPYC), summing to 2.6 min.", "r²SCAN relaxation, 2 runs (11 atoms, 6 steps): 15 s (225 k-points) and 35 s (512 k-points) on 16 vCPUs (AMD EPYC).", "r²SCAN single point with band energies (11 atoms, 240 k-points, bands at 366 k-points): 20 s on 16 vCPUs (AMD EPYC).", "r²SCAN single point with density of states (11 atoms, 135 k-points, 1,080-point k-mesh for the density of states): 10 s on 16 vCPUs (AMD EPYC).", "r²SCAN+SOC single point with density of states (11 atoms, 135 k-points, 1,080-point k-mesh for the density of states): 64 s on 16 vCPUs (AMD EPYC).", "Together these used 85 vCPU-minutes."]}}